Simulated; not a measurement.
{"material": "amorphous SiO₂/largely crystalline HfO₂ with an oxide layer of 75% Nb and 25% Li", "family": "dipole layers between amorphous silica and largely crystalline hafnia", "design": {"dopant": "Li", "codopant": "Nb", "share": 75}, "added_cations_1e14_per_cm2": {"Li": 1.81, "Nb": 5.44}, "method": "Learned potentials made this structure. NEP89 quenched the two films, and PET-MAD relaxed them, and then, with every mass set to 25 u, melted the middle of the stack at 5000 K, held it at 3200 K for 4.5 ps, cooled it to 1400 K in 9 ps and then to 100 K, and relaxed it. r²SCAN at 500 eV (PAW, Γ point, dipole correction) then relaxed it for up to 12 steps, towards 0.12 eV/Å. Atoms tagged 0 stayed where the potentials put them, and those tagged 2 moved as one body. The undoped stacks' and crystalline oxides' values were calculated beforehand in the DFT code, with the same PAW files. A threshold shift is the vacuum step of a blank, which is the same stack with a layer of HfO₂, less this stack's.", "check_against_measurements": "This method missed its check: for six elements, differences between mean shifts were 0.32 V off, where 0.25 was allowed and predicting no change gives 0.44. That supports a large change's direction, and not its size. The other quantities are unchecked. No measured shift was compared for Li. No measured shift was compared for Nb.", "limits": "There is no silicon channel, gate metal or fixed charge, and the layer was put at the interface by hand. The potentials have no explicit long-range electrostatics. PET-MAD's energies favour large dipoles more than r²SCAN's do, so it probably exaggerates differences between layers. The slab's free faces can set its gap. The melt's height is fixed by an assumed volume for each oxide, which the added thickness mostly repeats.", "note": "This is one small glass. Its step scatters from glass to glass by 0.6 to 1.2 V, depending on the layer, so only the mean of many is a prediction. A state's shares are as the DFT code divides it among the atoms, and another division would give other shares.", "zero_of_the_shifts": "The blank only adds HfO₂ to HfO₂, which should shift nothing, yet its vacuum step lies 0.26 ± 0.05 V from that of the stack with no layer, for an unknown cause. So the zero of these shifts is unsure by about that much, and those from the blank were mostly more negative than the measured ones.", "threshold_shift_of_all_cells_V": {"mean": -0.38, "standard_error": 0.066, "cells": 128, "mean_from_the_stack_with_no_layer": -0.116}, "r2SCAN": {"vacuum_step_hafnia_less_silica_eV": -0.742, "slab_gap_eV": 2.885, "highest_filled_state_shares": {"O": 0.93, "Si": 0.04, "Hf": 0.0, "Nb": 0.01, "Li": 0.02}, "lowest_empty_state_shares": {"O": 0.31, "Si": 0.02, "Hf": 0.0, "Nb": 0.66, "Li": 0.0}, "threshold_shift_V": -1.035, "largest_force_left_eV_per_angstrom": 0.111, "dopants": {"Li": {"effective_coordination_number": 3.05, "oxygen_bond_angstrom": 1.988, "share_of_its_oxygens_on_Si": 0.57, "share_of_its_oxygens_on_Hf": 0.43}, "Nb": {"effective_coordination_number": 4.25, "oxygen_bond_angstrom": 1.896, "share_of_its_oxygens_on_Si": 0.44, "share_of_its_oxygens_on_Hf": 0.48}}, "Si_O_Si_bridges": 39, "oxygens_on_one_Si": 18, "O_O_bonds": 0}, "structure_from_the_learned_potentials": {"cell_angstrom": [10.5, 10.5, 30.0], "elements": "O O Si O Si Si Si O O O O Si O O O O O O O Si O Si O Si O Si Si O O Si O Si O O O O O Si O O Si O Si Si O O Si O O O O Si Si O O O Si O Si O O O O O O O O Si O Si Si O O O O O Hf O O Hf Hf Hf O O Hf O O O O O Hf O O Hf Hf Hf Hf O O O O O Hf O Hf O O O Hf O O O O O O O Hf Hf Hf Hf Hf O Hf Hf O O O O O O Hf O O Hf O O O Hf O O Hf O O O O O Nb O O O O Nb O O Li O O Nb Nb Li O O O O Nb O Nb O", "tags": "101011100100100101101010100100100100001110111010000001001110011101100010112121111111211222211212121111211221211222221111112121111111211112211111111111111111111111111111", "positions_angstrom": [[3.502, 1.242, 10.212], [4.858, 1.587, 7.878], [4.997, 6.847, 9.738], [4.294, 5.002, 6.956], [8.872, 0.873, 15.564], [4.074, 8.666, 18.471], [2.948, 3.606, 13.565], [9.667, 4.363, 6.361], [8.791, 8.791, 8.504], [9.697, 2.156, 16.103], [9.619, 6.216, 8.024], [8.195, 3.984, 6.981], [1.501, 3.379, 14.174], [8.882, 0.385, 5.409], [7.023, 5.058, 6.625], [10.027, 6.161, 12.854], [2.601, 3.229, 6.145], [3.072, 2.892, 12.085], [8.877, 2.549, 10.979], [2.325, 1.642, 6.245], [1.69, 3.138, 18.156], [7.65, 1.052, 6.255], [9.519, 7.233, 15.34], [9.894, 7.629, 8.76], [4.336, 5.731, 10.813], [5.708, 5.776, 7.213], [1.197, 8.036, 6.484], [1.679, 6.143, 11.367], [0.794, 8.129, 8.082], [0.125, 5.529, 6.93], [5.728, 7.956, 10.626], [8.999, 10.402, 8.51], [2.305, 1.253, 7.849], [3.477, 5.125, 13.059], [0.942, 1.291, 5.503], [7.701, 0.554, 7.807], [5.988, 5.991, 8.801], [3.509, 1.893, 8.755], [4.644, 10.155, 18.032], [4.288, 3.13, 14.355], [3.186, 6.283, 11.934], [0.524, 9.231, 5.632], [5.238, 8.584, 12.086], [2.433, 1.573, 11.385], [9.793, 4.89, 10.58], [8.339, 3.732, 8.578], [0.09, 7.052, 14.109], [3.242, 3.494, 8.765], [4.696, 9.592, 7.321], [5.389, 7.23, 6.551], [7.774, 2.646, 6.202], [4.857, 0.524, 6.62], [4.173, 8.086, 7.229], [7.094, 4.411, 10.868], [3.883, 7.493, 8.723], [3.593, 0.827, 5.636], [8.536, 3.93, 10.201], [4.609, 5.844, 17.241], [0.027, 6.148, 11.301], [1.544, 5.079, 7.59], [6.196, 0.616, 5.722], [10.092, 0.645, 12.51], [2.663, 4.488, 16.228], [10.099, 7.407, 10.361], [0.556, 6.672, 5.864], [9.338, 0.291, 10.026], [3.735, 7.774, 12.263], [10.387, 0.167, 5.989], [2.803, 8.039, 6.368], [2.924, 4.26, 7.36], [9.981, 1.353, 11.073], [10.269, 0.291, 7.6], [4.884, 2.806, 21.344], [8.316, 1.016, 21.749], [5.959, 4.578, 22.767], [2.291, 9.735, 14.98], [1.684, 6.324, 23.744], [4.891, 6.355, 21.333], [5.497, 4.559, 19.156], [1.423, 6.236, 19.939], [6.296, 6.164, 18.285], [0.987, 3.205, 16.185], [6.195, 2.573, 12.768], [8.395, 8.077, 21.778], [9.37, 1.075, 23.522], [5.523, 7.986, 18.765], [0.496, 8.022, 20.325], [5.958, 1.077, 22.774], [8.156, 2.825, 23.868], [3.014, 8.076, 23.705], [6.847, 6.33, 22.149], [2.244, 0.379, 12.447], [3.341, 8.34, 17.053], [1.685, 9.821, 23.747], [3.953, 8.107, 21.879], [6.848, 2.826, 22.149], [1.292, 2.734, 20.072], [8.153, 6.32, 23.864], [0.354, 4.624, 20.507], [1.48, 6.63, 14.757], [0.978, 1.881, 10.694], [2.395, 9.743, 21.867], [9.371, 4.576, 23.509], [1.793, 10.228, 17.92], [6.817, 9.625, 17.833], [3.01, 1.073, 23.695], [10.433, 2.818, 22.805], [0.403, 8.443, 13.26], [6.848, 9.827, 22.152], [8.355, 4.575, 21.799], [2.422, 6.427, 21.817], [8.153, 9.821, 23.875], [10.432, 6.323, 22.808], [10.432, 9.821, 22.817], [5.957, 8.077, 22.776], [0.645, 4.571, 24.582], [3.961, 4.568, 21.851], [3.878, 1.078, 21.803], [6.404, 2.929, 18.241], [8.913, 4.502, 19.834], [3.547, 4.243, 18.126], [2.9, 4.539, 20.048], [9.37, 8.076, 23.517], [8.97, 8.07, 19.792], [3.012, 4.577, 23.694], [9.758, 2.749, 19.195], [9.845, 9.845, 19.041], [2.756, 1.114, 20.08], [7.434, 2.912, 20.155], [8.386, 10.3, 16.678], [2.861, 6.504, 16.204], [4.912, 9.845, 21.326], [0.644, 1.076, 24.591], [8.822, 1.025, 19.781], [7.887, 4.696, 18.026], [6.321, 7.958, 13.183], [0.299, 1.014, 20.608], [1.683, 2.822, 23.742], [0.643, 8.07, 24.589], [4.379, 6.913, 14.871], [1.409, 9.955, 19.928], [4.866, 0.681, 15.579], [7.511, 6.326, 20.144], [2.394, 2.87, 21.903], [5.328, 10.135, 12.182], [7.182, 6.105, 16.178], [5.844, 2.033, 14.841], [6.358, 5.284, 13.491], [3.126, 8.399, 19.769], [10.175, 10.485, 15.016], [6.554, 3.023, 16.169], [0.921, 10.16, 13.654], [8.008, 7.813, 17.958], [6.216, 8.672, 16.048], [10.361, 9.972, 17.177], [10.182, 4.845, 16.382], [7.174, 1.084, 18.416], [9.034, 6.122, 16.896], [3.096, 0.061, 16.515], [6.786, 0.687, 12.365], [2.27, 1.591, 16.075], [7.478, 9.628, 20.0], [4.531, 2.55, 17.895], [2.099, 6.181, 18.114], [6.128, 7.246, 14.914], [7.622, 1.134, 14.524], [5.757, 4.268, 12.221], [9.838, 6.272, 18.764]]}, "structure_after_r2SCAN": {"cell_angstrom": [10.5, 10.5, 30.0], "elements": "O O Si O Si Si Si O O O O Si O O O O O O O Si O Si O Si O Si Si O O Si O Si O O O O O Si O O Si O Si Si O O Si O O O O Si Si O O O Si O Si O O O O O O O O Si O Si Si O O O O O Hf O O Hf Hf Hf O O Hf O O O O O Hf O O Hf Hf Hf Hf O O O O O Hf O Hf O O O Hf O O O O O O O Hf Hf Hf Hf Hf O Hf Hf O O O O O O Hf O O Hf O O O Hf O O Hf O O O O O Nb O O O O Nb O O Li O O Nb Nb Li O O O O Nb O Nb O", "tags": "101011100100100101101010100100100100001110111010000001001110011101100010112121111111211222211212121111211221211222221111112121111111211112211111111111111111111111111111", "positions_angstrom": [[3.424, 1.273, 10.219], [4.858, 1.587, 7.878], [4.994, 6.853, 9.728], [4.294, 5.002, 6.956], [8.646, 0.991, 15.45], [3.779, 8.848, 18.417], [2.781, 3.723, 13.495], [9.667, 4.363, 6.361], [8.791, 8.791, 8.504], [9.471, 2.302, 15.926], [9.619, 6.216, 8.024], [8.195, 3.984, 6.981], [1.306, 3.542, 14.054], [8.882, 0.385, 5.409], [7.023, 5.058, 6.625], [9.86, 6.228, 12.812], [2.601, 3.229, 6.145], [2.937, 2.988, 12.027], [8.758, 2.585, 10.955], [2.325, 1.642, 6.245], [1.388, 3.329, 18.036], [7.65, 1.052, 6.255], [9.217, 7.382, 15.23], [9.894, 7.629, 8.76], [4.26, 5.764, 10.772], [5.708, 5.776, 7.213], [1.197, 8.036, 6.484], [1.572, 6.167, 11.326], [0.794, 8.129, 8.082], [0.125, 5.529, 6.93], [5.725, 7.967, 10.599], [8.999, 10.402, 8.51], [2.305, 1.253, 7.849], [3.352, 5.222, 12.999], [0.942, 1.291, 5.503], [7.701, 0.554, 7.807], [5.988, 5.991, 8.801], [3.509, 1.893, 8.755], [4.336, 10.346, 17.996], [4.084, 3.233, 14.324], [3.083, 6.354, 11.857], [0.524, 9.231, 5.632], [5.136, 8.669, 11.989], [2.324, 1.64, 11.357], [9.709, 4.92, 10.568], [8.339, 3.732, 8.578], [-0.171, 7.202, 14.039], [3.242, 3.494, 8.765], [4.696, 9.592, 7.321], [5.389, 7.23, 6.551], [7.774, 2.646, 6.202], [4.857, 0.524, 6.62], [4.173, 8.086, 7.229], [7.011, 4.472, 10.848], [3.883, 7.493, 8.723], [3.593, 0.827, 5.636], [8.444, 3.973, 10.2], [4.34, 6.036, 17.129], [-0.076, 6.178, 11.293], [1.544, 5.079, 7.59], [6.196, 0.616, 5.722], [9.949, 0.788, 12.51], [2.403, 4.678, 16.123], [10.04, 7.446, 10.356], [0.556, 6.672, 5.864], [9.316, 0.322, 10.015], [3.629, 7.856, 12.106], [10.387, 0.167, 5.989], [2.803, 8.039, 6.368], [2.924, 4.26, 7.36], [9.89, 1.43, 11.049], [10.269, 0.291, 7.6], [4.54, 3.003, 21.238], [7.959, 1.207, 21.65], [5.603, 4.775, 22.666], [2.079, 9.838, 14.941], [1.328, 6.521, 23.643], [4.552, 6.552, 21.223], [5.19, 4.747, 19.047], [1.108, 6.417, 19.832], [6.003, 6.358, 18.201], [0.743, 3.376, 16.056], [5.99, 2.649, 12.716], [8.04, 8.269, 21.678], [9.014, 1.272, 23.421], [5.22, 8.166, 18.702], [0.167, 8.196, 20.243], [5.602, 1.274, 22.673], [7.8, 3.022, 23.767], [2.658, 8.273, 23.604], [6.491, 6.527, 22.048], [2.094, 0.472, 12.438], [3.072, 8.524, 16.986], [1.329, 10.018, 23.646], [3.608, 8.302, 21.792], [6.492, 3.023, 22.048], [0.968, 2.922, 19.958], [7.798, 6.517, 23.763], [0.025, 4.816, 20.422], [1.204, 6.794, 14.712], [0.88, 1.956, 10.648], [2.051, 9.944, 21.769], [9.015, 4.773, 23.408], [1.492, 10.4, 17.834], [6.518, 9.813, 17.74], [2.654, 1.27, 23.594], [10.077, 3.014, 22.704], [0.152, 8.57, 13.171], [6.492, 10.024, 22.051], [7.999, 4.764, 21.701], [2.083, 6.612, 21.719], [7.797, 10.018, 23.774], [10.076, 6.52, 22.707], [10.076, 10.018, 22.716], [5.601, 8.274, 22.675], [0.289, 4.768, 24.48], [3.612, 4.766, 21.761], [3.526, 1.278, 21.71], [6.102, 3.105, 18.137], [8.596, 4.684, 19.751], [3.257, 4.432, 18.031], [2.572, 4.724, 19.942], [9.014, 8.273, 23.416], [8.652, 8.249, 19.705], [2.656, 4.774, 23.592], [9.44, 2.938, 19.098], [9.531, 10.022, 18.954], [2.413, 1.312, 19.977], [7.113, 3.092, 20.058], [8.103, 10.483, 16.6], [2.606, 6.697, 16.118], [4.567, 10.043, 21.223], [0.288, 1.273, 24.49], [8.501, 1.215, 19.694], [7.587, 4.876, 17.933], [6.165, 8.071, 13.143], [-0.041, 1.206, 20.519], [1.328, 3.02, 23.641], [0.287, 8.267, 24.488], [4.087, 7.109, 14.737], [1.072, 10.141, 19.838], [4.642, 0.805, 15.535], [7.199, 6.51, 20.05], [2.05, 3.067, 21.803], [5.197, 10.22, 12.04], [6.894, 6.268, 16.093], [5.638, 2.132, 14.768], [6.16, 5.374, 13.446], [2.8, 8.581, 19.689], [9.945, 10.554, 14.976], [6.364, 3.13, 16.08], [0.731, 10.263, 13.628], [7.7, 7.986, 17.867], [5.904, 8.83, 15.989], [10.063, 10.099, 17.101], [9.895, 4.998, 16.3], [6.86, 1.268, 18.315], [8.75, 6.276, 16.806], [2.842, 0.229, 16.466], [6.661, 0.769, 12.349], [1.998, 1.737, 15.962], [7.162, 9.817, 19.896], [4.236, 2.735, 17.766], [1.813, 6.371, 18.014], [5.843, 7.4, 14.862], [7.404, 1.218, 14.391], [5.617, 4.355, 12.16], [9.547, 6.453, 18.663]]}, "run_times": ["melt and quench of 2 cells with the learned potential PET-MAD, 64 runs (168 atoms): 2,368 to 6,025 s each on 4 vCPUs (AMD EPYC, Intel Xeon).", "r²SCAN relaxation, 128 runs (168 atoms): 86 to 1,017 s each on 16 vCPUs (AMD EPYC, Intel Xeon).", "HSE06 single point, 4 runs (168 atoms): 381 to 480 s each on 16 vCPUs (AMD EPYC)."]}